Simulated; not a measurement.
{"formula": "TaVRh", "space_group": "Amm2", "property": "optical response and colour of a metal", "method": {"name": "r²SCAN", "program": "dft", "known_error": "In our tests on 21 metals, its reflectance near 633 nm missed the measured one by 4 percentage points in the median, but by 19 to 28 in copper, TiN and AuAl₂, and in an earlier test by 38 in VN."}, "notes": ["The spectrum is that of independent particles, without local fields or spin–orbit coupling. The free electrons' damping isn't calculated, but taken as 0.1 eV. The transitions between bands are smeared by 0.1 eV, and their lifetimes, which would smooth peaks and dips, are left out.", "A reflectance is a flat surface's at normal incidence, and the colour is that of its mirror reflection in daylight. They and ε are means over polarisations. The film is free-standing and has that mean ε, and the sunlight is AM1.5G. The sphere is far smaller than the wavelength, and a value for a range is a mean over photon energy.", "The lowest plasmon is taken as the first energy at which ε₁ rises through zero with an ε₂ under 2, or under 5 if that zero is sharp. The strongest peak of energy loss can lie far higher. Over 8 eV ε₁ often grazes zero, so the plasmon can be many eV wide, and another zero could have counted. Its energy hasn't been tested against measurement."], "values": {"unscreened_plasma_energy_of_free_electrons_eV": 2.29, "least_unscreened_plasma_energy_over_polarisations_eV": 2.16, "polarisation_of_plasmon_and_onset": "none, as they are those of the mean ε", "lowest_plasmon_eV": 18.09, "interband_onset_eV": null, "reflectance_percent": {"450 nm": 59, "550 nm": 60, "633 nm": 60, "650 nm": 61}, "permittivity_at_633_nm": {"ε1": 1.9, "ε2": 33}, "interband_ε2": {"0.5 eV": 110, "0.75 eV": 69, "1 eV": 54, "1.25 eV": 47, "1.5 eV": 39, "2 eV": 32, "3 eV": 22, "5 eV": 13}, "colour_CIELAB": {"L*": 82, "a*": 0, "b*": 1, "C*": 1}, "sunlight_absorbed_by_an_opaque_piece_percent": 37, "daylight_through_a_10_nm_film_percent": 14, "width_of_hyperbolic_range_eV": 0.0, "absorption_of_a_small_sphere_in_water_um2_per_um3": {"400 to 700 nm": 9.7, "700 to 1350 nm": 3.4}, "mean_interband_ε2_from_800_to_2500_nm": 59}, "structure": {"cell": {"a": 8.289, "b": 5.118, "c": 8.517}, "sites": [["Ta", "4c", 0.1817, 0, 0], ["Ta", "4c", 0.3054, 0, 0.3337], ["V", "2a", 0, 0, 0.4912], ["V", "2b", 0.5, 0, 0.8214], ["V", "4d", 0, 0.2406, 0.2534], ["Rh", "4c", 0.2487, 0, 0.6688], ["Rh", "4e", 0.5, 0.2443, 0.0592]], "relaxed_in": "r²SCAN", "starting_structure": "a calculated one, made by putting other elements into a structure from the Materials Project or the Crystallography Open Database and relaxing it with the learned potential PET-OMat"}, "ground_state": {"method": "r²SCAN", "program": "dft", "energy_above_hull_meV_per_atom": 44, "magnetic_order": "none"}, "notes_on_the_results": {"notes": ["The free electrons' plasma energy is 2.29 eV (2.2 along a, 2.3 along b and 2.4 along c). The mean ε₁ first rises through zero at 0.28 eV, but with an ε₂ of 194 that is too damped to count as a plasmon. The lowest zero that is sharp, or has little loss, is the plasmon at 18.09 eV.", "The mean ε₂ of the transitions between bands is already over 1 at 0.3 eV, the lowest energy that is looked at, so no onset is given. A clear window, in which it stays under 1 just above the plasmon, is looked for only where the plasmon lies under 5 eV.", "At 633 nm, by axis, ε is 2.1 + 33i along a, −0.65 + 33i along b and 4.1 + 32i along c. Depending on the polarisation, it reflects 61% along a, 62% along b and 59% along c, a contrast of 3 points.", "The absorption of a small sphere of it in water has no strong, clear peak between 0.5 and 5 eV, but rises to 40 μm² per μm³ by 5 eV. The sphere's plasmon needs ε₁ near −3.5 and a small ε₂.", "From 1.77 eV to 2.77 eV, ε₁ is negative for one polarisation and positive for another, and that is the widest of several such stretches. But to count as hyperbolic it has to be larger in size than ε₂ in both, and no such range is 0.05 eV wide. Within that stretch it comes nearest at 2.40 eV, where ε is −0.86 + 29i along a, −3.4 + 26i along b and 2.2 + 27i along c."]}, "run_times": {"this_property": ["r²SCAN single point with independent-particle optics (12 atoms, 384 k-points, 192-point k-mesh for the optics, 204 bands, k·p interpolation between the k-points): 3.8 min on 4 vCPUs (AMD EPYC)."]}}